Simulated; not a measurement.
{"formula": "Fe5As4", "space_group": "I4/m", "property": "magnetocrystalline anisotropy and orbital moments", "method": {"name": "r²SCAN with spin–orbit coupling, in the projected form, by second variation, summed by tetrahedra, without the spins' canting", "program": "dft", "known_error": "On 20 ferromagnetic metals in our tests, given their measured structures and orders, it had the measured easy direction for 16 and the anisotropy constant within a factor of two for 10, but another order can reverse its sign. r²SCAN has no unique form for spins that can tilt. On 60 random magnets with small cells, in the DFT code but with smearing, older PAW data and coarser k-meshes, the spin–orbit part in its multicollinear form, which we trust less, differed from the projected form's by a median of 21%, and had the other sign for 6."}, "notes": ["These values belong to the calculated collinear order, which may well not be the real one, and another order would have others.", "The anisotropy field is 2K/M, the magnetic hardness is √(K/μ₀M²), and the bound on the energy product is for a coercivity as large as that field.", "The anisotropy is for 0 K, and includes the dipolar energy. We haven't tested the orbital moments against measurements.", "An element's sites are numbered as they come in the structure.", "The remaining notes are on the crystal's structure and ground state.", "r²SCAN puts the magnetic metals Cr, Fe and Co too low in energy beside many of their compounds, so one that has been made can seem unstable, most of all where that element is among its competing phases.", "r²SCAN can give a metal moments that are too large, or that the real one lacks, and can choose the wrong order."], "caution": "The crystal's structure or ground state is in some doubt; see the notes after the results.", "values": {"anisotropy_constant_MJ_per_m3": 0.49, "anisotropy_energy_meV_per_magnetic_atom": 0.081, "easy_axis": "c", "direction_is_clear_of_the_k_point_error": true, "anisotropy_field_T": 1.2, "magnetic_hardness_parameter": 0.79, "bound_on_the_energy_product_kJ_per_m3": 199, "spin_magnetisation_T": 1.0, "orbital_moments_μB": {"spins along c": {"Fe1": 0.054, "Fe2": 0.05}, "spins along a": {"Fe1": 0.053, "Fe2": 0.052}}}, "structure": {"cell": {"a": 9.161, "c": 3.143}, "sites": [["Fe", "2a", 0, 0, 0], ["Fe", "8h", 0.3033, 0.3846, 0], ["As", "8h", 0.0657, 0.2776, 0]], "relaxed_in": "r²SCAN", "starting_structure": "a calculated one from the Alexandria database"}, "ground_state": {"method": "r²SCAN", "program": "dft", "energy_above_hull_meV_per_atom": 6, "magnetic_order": "ferromagnetic"}, "notes_on_the_results": {"notes": ["Spin–orbit coupling is added to the collinear state by second variation. In r²SCAN the spin moments within atomic spheres are Fe1 2.99, Fe2 2.23, As −0.06 μB.", "The easy axis is c. Spins at right angles to it, along a, cost 0.081 meV per magnetic atom more, so K = 0.49 MJ/m³, to within about 0.02 from the k-points and how they are summed.", "In meV per magnetic atom, the energy along a less that along c is made of +0.058 from spin–orbit coupling in second variation with smearing, +0.006 from removing the smearing and +0.018 from the dipolar fields between the atoms (without a sample's shape). Half the change in each element's spin–orbit energy is Fe +0.055, As +0.004. That splits what two elements cause together equally between them, and would add up to the first part if second order were exact.", "Orbital moments are means over a site's atoms, projected on orthogonalised (Löwdin) atomic orbitals, in second variation, and positive where parallel to the atom's spin.", "The dipolar part is summed over the spin density of the run without spin–orbit coupling. It leaves out each atom's field on itself, taking an atom to be all the points that lie nearest to it.", "In its projected form, r²SCAN sees the spin density only along the direction that is being tested, so a tilt of the spins away from that direction has no exchange field. Symmetry lets the spins cant when they lie along some of these directions. The projected form leaves out the energy of that canting, which can exceed the whole anisotropy, and reverse its sign.", "The finest k-mesh has 2,560 points. The directions' energies are summed on it by tetrahedra, which have no smearing but converge more slowly with the k-mesh. The density, the spin and orbital moments and the elements' shares have a Gaussian smearing of 0.1 eV. The PAW data and the cutoff, of 561 eV, are the defaults of the DFT code.", "The remaining notes are on the crystal's structure and ground state.", "The crystal's relaxation moved far from the starting structure."]}, "run_times": {"this_property": ["r²SCAN single point (9 atoms, 320 k-points, spin-polarised): 17 s on 4 vCPUs (Intel Xeon).", "NumPy and SciPy, dipolar sum over the spin density: 3 s on 4 vCPUs (Intel Xeon).", "r²SCAN single point with force-theorem magnetic anisotropy, continued from the converged state (9 atoms, 320 k-points, 2,560-point k-mesh for the non-self-consistent bands, spin-polarised): 2.4 min on 4 vCPUs (Intel Xeon).", "Together these used 11 vCPU-minutes."]}}